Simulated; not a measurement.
{"formula": "CdGe2Br6", "space_group": "C2/m", "property": "refractive index and optical absorption", "method": {"name": "r²SCAN+rVV10 by independent particles, moved to HSE06's gap, without excitons, local fields, phonons or spin–orbit coupling", "program": "dft", "known_error": "In our tests on 54 crystals with direct gaps over 1.2 eV, it missed the refractive index measured below the gap by 3% on average, while Abbe numbers were about a quarter too high, and absorption near the edge was often only half the measured."}, "notes": ["Local fields would lower the index and the absorption most for light polarised perpendicular to its layers. In our tests on four layered semiconductors, that index less the one within the layers was 0.2 to 0.6 too high, so a large birefringence may be half the real one, and a small one many times too small or of the wrong sign.", "The onsets share the error of HSE06's gap. In our tests on 31 oxides and halides of Zn, Cd, Ga, In, Ge, Sn or Sb, HSE06's gap was nearly always narrower than the measured one, by 0.55 eV on average.", "If this is a halide perovskite, its gap with the coupling is far too narrow: in our tests by 0.5 eV with germanium, and in static cubic cells by 1.1 to 2.1 with tin and 1.5 with lead.", "Coordinates of k are in the reciprocal axes of the conventional cell.", "The remaining notes are on the crystal's structure and ground state.", "The gap of a halide in r²SCAN+rVV10 is typically 25 to 35% too narrow, by our tests."], "structure": {"cell": {"a": 14.396, "b": 3.985, "c": 9.364, "beta": 103.65}, "sites": [["Cd", "2a", 0, 0, 0], ["Ge", "4i", 0.333, 0, 0.6653], ["Br", "4i", 0.0263, 0, 0.3052], ["Br", "4i", 0.3079, 0, 0.3591], ["Br", "4i", 0.3622, 0, 0.9741]], "relaxed_in": "r²SCAN+rVV10", "starting_structure": "a calculated one from the Alexandria database"}, "values": {"refractive_index_at_long_wavelengths": 2.3, "electronic_permittivity": 5.29, "refractive_index_at_589_nm": 2.43, "refractive_index_at_589_nm_by_polarisation": {"at 31° from a": 2.37, "at 45° from c": 2.46, "along b": 2.46}, "birefringence_at_long_wavelengths": 0.076, "birefringence_at_589_nm": 0.093, "abbe_number": 13, "onset_of_direct_absorption_at_1_per_μm_eV": 3.38, "onset_above_band_gap_eV": 0.15, "onset_of_direct_absorption_at_10_per_μm_eV": 3.85, "direct_absorption_at_589_nm_per_μm": 0, "efficiency_of_an_ideal_solar_cell_0.5_μm_thick_by_direct_absorption_percent": 1.8}, "ground_state": {"method": "r²SCAN+rVV10", "program": "dft", "energy_above_hull_meV_per_atom": 13, "magnetic_order": "none"}, "notes_on_the_results": {"notes": ["Every transition is moved up by 0.52 eV, which makes the least direct gap 3.30 eV, as in HSE06. The band gap in HSE06 is 3.23 eV, and without phonons nothing is absorbed between the two.", "The transition across r²SCAN+rVV10's least direct gap, at the zone-boundary point k = (1, 0, −0.5), is weak: its Kane energy 2|p|²/m is 0.90 eV, as a mean over polarisations. The first transition at that point whose mean Kane energy is 1 eV or more lies 0.47 eV higher.", "Some polarisation reaches 1 per μm at 3.31 eV, and at 3.68 eV all of them do, a spread of 0.38 eV. The first polarisation lies at 18° from a and the last along b, 90° apart.", "Up to 10 eV, the mean ε₂, smoothed by 0.1 eV, has peaks of 10 at 5.9 eV and 2.8 at 8.5 eV."]}, "run_times": {"this_property": ["HSE06 single point with band energies (9 atoms, 36 k-points, bands at 6 k-points): 15 s on 16 vCPUs (AMD EPYC).", "r²SCAN+rVV10 single point with independent-particle optics (9 atoms, 60 k-points, 92 bands, k·p interpolation between the k-points): 25 s on 4 vCPUs (AMD EPYC).", "r²SCAN+rVV10 single point with independent-particle optics (9 atoms, 60 k-points, 1 k-point for the optics, 20 empty bands): 17 s on 4 vCPUs (AMD EPYC).", "Together these used 6.8 vCPU-minutes."]}}